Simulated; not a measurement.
{"formula": "Sr2CaPd3Sb4", "space_group": "P-4m2", "property": "optical response and colour of a metal", "method": {"name": "r²SCAN+rVV10", "program": "dft", "known_error": "In our tests on 21 metals, its reflectance near 633 nm missed the measured one by 4 percentage points in the median, but by 19 to 28 in copper, TiN and AuAl₂, and in an earlier test by 38 in VN."}, "notes": ["The spectrum is that of independent particles, without local fields or spin–orbit coupling. The free electrons' damping isn't calculated, but taken as 0.1 eV. The transitions between bands are smeared by 0.1 eV, and their lifetimes, which would smooth peaks and dips, are left out.", "A reflectance is a flat surface's at normal incidence, and the colour is that of its mirror reflection in daylight. They and ε are means over polarisations. The film is free-standing and has that mean ε, and the sunlight is AM1.5G. The sphere is far smaller than the wavelength, and a value for a range is a mean over photon energy. The dip is the lowest clear local minimum from 390 to 750 nm, and its place is only rough.", "The lowest plasmon is taken as the first energy at which ε₁ rises through zero with an ε₂ under 2, or under 5 if that zero is sharp. The strongest peak of energy loss can lie far higher. Over 8 eV ε₁ often grazes zero, so the plasmon can be many eV wide, and another zero could have counted. Its energy hasn't been tested against measurement."], "structure": {"cell": {"a": 4.609, "c": 11.885}, "sites": [["Sr", "2g", 0, 0.5, 0.2656], ["Ca", "1a", 0, 0, 0], ["Pd", "1b", 0.5, 0.5, 0], ["Pd", "2g", 0, 0.5, 0.6186], ["Sb", "1c", 0.5, 0.5, 0.5], ["Sb", "1d", 0, 0, 0.5], ["Sb", "2g", 0, 0.5, 0.843]], "relaxed_in": "r²SCAN+rVV10", "starting_structure": "a calculated one from the Alexandria database"}, "values": {"unscreened_plasma_energy_of_free_electrons_eV": 3.04, "least_unscreened_plasma_energy_over_polarisations_eV": 1.67, "polarisation_of_plasmon_and_onset": "across c", "lowest_plasmon_eV": 12.88, "interband_onset_eV": null, "reflectance_percent": {"450 nm": 35, "550 nm": 30, "633 nm": 36, "650 nm": 37}, "permittivity_at_633_nm": {"ε1": 2.5, "ε2": 7.4}, "dip_in_reflectance": {"wavelength_nm": 550, "reflectance_percent": 30}, "interband_ε2": {"0.5 eV": 54, "0.75 eV": 29, "1 eV": 21, "1.25 eV": 15, "1.5 eV": 7.6, "2 eV": 7.3, "3 eV": 11, "5 eV": 7.6}, "colour_CIELAB": {"L*": 63, "a*": 6, "b*": -4, "C*": 7}, "sunlight_absorbed_by_an_opaque_piece_percent": 51, "daylight_through_a_10_nm_film_percent": 49, "width_of_hyperbolic_range_eV": 0.0, "absorption_of_a_small_sphere_in_water_um2_per_um3": {"400 to 700 nm": 18, "700 to 1350 nm": 11}, "mean_interband_ε2_from_800_to_2500_nm": 23}, "ground_state": {"method": "r²SCAN+rVV10", "program": "dft", "energy_above_hull_meV_per_atom": 89, "magnetic_order": "none"}, "notes_on_the_results": {"notes": ["The free electrons' plasma energy is 3.04 eV (3.5 across c and 1.7 along c). The plasmon is given for light polarised across c, where the crystal conducts best. That polarisation's ε₁ first rises through zero at 2.00 eV, but with an ε₂ of 6.2 that is too damped to count as a plasmon. The lowest zero that is sharp, or has little loss, is the plasmon at 12.88 eV.", "Up to 8 eV, the mean ε₂ of the transitions between bands has a local peak of 12 at 3.1 eV. For light polarised across c, the ε₂ of the transitions between bands is already over 1 at 0.3 eV, the lowest energy that is looked at, so no onset is given. A clear window, in which it stays under 1 just above the plasmon, is looked for only where the plasmon lies under 5 eV.", "At 633 nm, by axis, ε is −0.37 + 6.2i across c and 8.3 + 9.7i along c.", "Between 0.5 and 5 eV, a small sphere of it in water absorbs with its most prominent peak at 1.90 eV, where its cross-section for each volume is 21 μm² per μm³ and ε is −0.98 + 6.4i for the polarisation that absorbs most. By 5 eV that cross-section has risen further, to 61. The sphere's plasmon needs ε₁ near −3.5 and a small ε₂.", "From 4.17 eV to 4.94 eV, ε₁ is negative for one polarisation and positive for another, and that is the widest of several such stretches. But to count as hyperbolic it has to be larger in size than ε₂ in both, and no such range is 0.05 eV wide. Within that stretch it comes nearest at 4.80 eV, where ε is 0.88 + 8.0i across c and −0.83 + 7.9i along c."]}, "run_times": {"this_property": ["r²SCAN+rVV10 single point with independent-particle optics (10 atoms, 256 k-points, 128-point k-mesh for the optics, 173 bands, k·p interpolation between the k-points): 1.7 min on 4 vCPUs (AMD EPYC)."]}}